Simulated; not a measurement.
{"formula": "TlAgS", "space_group": "Pnma", "property": "Bader charges", "method": {"name": "r²SCAN, with Bader's analysis of the density", "program": "our DFT code", "known_error": "In our tests on over 100 crystals, our DFT code's and VASP's mean charges of an element differed by 0.01 e in the median, and by about 0.3 e at most, in perchlorates, where our DFT code's match a calculation with all the electrons."}, "notes": ["A Bader charge is not an oxidation state: in a salt it's usually smaller, and in an alloy it also counts how the atoms share the space.", "Our own script averages the atoms' charges, and gives any maximum of the density on a bond between two like atoms of a non-metal or metalloid to those atoms.", "The values leave out spin–orbit coupling.", "The remaining notes are on the crystal's structure and ground state.", "r²SCAN puts Cu's and Ag's filled d levels too high, so such a compound's gap is typically 0.6 to 1.1 eV too narrow, and can close."], "caution": "The crystal's structure or ground state is in some doubt; see the notes after the results.", "values": {"mean_charges_e": {"Tl": 0.55, "Ag": 0.31, "S": -0.87}, "mean_basin_volumes_Å3": {"Tl": 28.2, "Ag": 20.4, "S": 24.4}}, "structure": {"cell": {"a": 9.235, "b": 4.4, "c": 7.181}, "sites": [["Tl", "4c", -0.0011, 0.25, 0.2279], ["Ag", "4c", 0.2349, 0.25, 0.5721], ["S", "4c", 0.3053, 0.25, 0.9105]], "relaxed_in": "r²SCAN", "starting_structure": "a calculated one from the Materials Project"}, "ground_state": {"method": "r²SCAN", "program": "our DFT code", "energy_above_hull_meV_per_atom": 13, "magnetic_order": "none"}, "notes_on_the_results": {"notes": ["The remaining notes are on the crystal's structure and ground state.", "The crystal's relaxation moved far from the starting structure."]}, "run_times": {"this_property": ["Our DFT code, r²SCAN single point with Bader charges (12 atoms, 144 k-points): 29 s on 4 vCPUs (AMD EPYC)."]}}